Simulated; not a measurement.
{"formula": "Pd2OF2", "space_group": "I4_1/amd", "property": "electric field gradients and quadrupole couplings", "method": {"name": "r²SCAN", "program": "dft", "known_error": "In our tests on 74 crystals, 83 quadrupole couplings of various elements lay typically 10% from the measured ones, and within 25% four times in five, though small ones can be far off."}, "notes": ["The gradients are for atoms at rest. Vzz is the tensor's principal value of largest size. A coupling is the size of eQVzz/h, for the isotope's tabulated quadrupole moment Q (Stone, IAEA, INDC(NDS)-0833, 2021).", "The remaining notes are on the crystal's structure and ground state.", "In our tests on compounds of Rh, Ir, Pd, Pt or Au with oxygen or a halogen, the gap in r²SCAN was typically 30 to 50% narrower than HSE06's, which may itself be too wide."], "values": {"sites": {"Pd": {"Vzz_1e21_V_per_m2": null}, "O": {"Vzz_1e21_V_per_m2": 1.23, "asymmetry": 0.0, "Vzz_axis": "along c", "isotope": "17O", "quadrupole_coupling_size_MHz": 0.76, "highest_NQR_line_MHz": 0.228}, "F": {"Vzz_1e21_V_per_m2": -13.4, "asymmetry": 0.31}}}, "structure": {"origin_choice": 2, "cell": {"a": 6.005, "c": 10.413}, "sites": [["Pd", "8c", 0, 0, 0], ["O", "4a", 0, 0.75, 0.125], ["F", "8e", 0, 0.25, 0.1309]], "relaxed_in": "r²SCAN", "starting_structure": "a calculated one from the Open Quantum Materials Database"}, "ground_state": {"method": "r²SCAN", "program": "dft", "energy_above_hull_meV_per_atom": 109, "magnetic_order": "none"}, "notes_on_the_results": {"notes": ["In 10²¹ V/m², Vzz comes out as −22.4 (asymmetry 0.21) at Pd. That isn't given as a value, since it's what is left of large parts that cancel, on which our codes have disagreed.", "By Löwdin's projections, O's p orbital along the axis of Vzz holds 1.61 electrons, and the two across it 1.64 each on average. These counts move charge from anions to cations, so they compare only between sites with like neighbours, and to about 0.03 electron. In our tests an imbalance of under 0.2 electron followed the gradient poorly.", "The remaining notes are on the crystal's structure and ground state.", "The crystal's relaxation began in space group Fddd with 10 atoms in the primitive cell, and ended within 0.03 Å of the higher symmetry of space group I4_1/amd."]}, "run_times": {"this_property": ["r²SCAN single point with electric field gradients (10 atoms, 6×6×6 k-mesh): 8 s on 4 vCPUs (AMD EPYC).", "r²SCAN single point (10 atoms, 6×6×6 k-mesh): 14 s on 4 vCPUs (AMD EPYC).", "Together these used 88 vCPU-seconds."]}}